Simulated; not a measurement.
{"formula": "NdMgGa", "space_group": "P-62m", "property": "surface energy and work function", "of": {"face": "(1 0 -1 0)", "termination": "Nd, with Ga at 0.58 Å beneath it as cut"}, "method": {"name": "r²SCAN on a slab", "program": "our DFT code", "known_error": "In our r²SCAN tests, work functions were 0.2 eV too low on average and up to 0.7 (37 faces of 16 crystals), and five elements' mean surface energies within 21% of measurement; compounds' are untested."}, "notes": ["The surface stress is rough: in our test on one face of a metal, it went from 0.8 to 1.9 N/m with the mesh and the thickness.", "The cut breaks 11.8 Nd–Ga (3.18 Å), 11.8 Nd–Mg (3.37 Å), 11.8 Nd–Nd (3.86 Å) and 5.9 Mg–Ga (2.88 Å) bonds per nm², for the two new faces together.", "The slab is bare and stoichiometric. A learned potential (PET-OMat) chose its cut and starting positions, from which r²SCAN relaxed it. A reconstruction may have been missed, and no other thickness was tried.", "The remaining notes are on the crystal's structure and ground state.", "Nd is calculated as trivalent, with its 4f electrons held in the core, so their moment and levels are left out. Its PAW file is pslibrary's, regenerated with an added f projector that was set by agreement with VASP."], "values": {"surface_energy_J_per_m2": 1.25, "work_function_eV": 2.92, "tensile_surface_stress_averaged_over_directions_N_per_m": 0.8, "outer_atoms_move_out_from_slab_middle_A": {"Nd": -0.13}}, "structure": {"cell": {"a": 7.453, "c": 4.531}, "sites": [["Nd", "3f", 0.423, 0, 0], ["Mg", "3g", 0.7579, 0, 0.5], ["Ga", "1a", 0, 0, 0], ["Ga", "2d", "1/3", "2/3", 0.5]], "relaxed_in": "r²SCAN", "starting_structure": "a measured one from the Crystallography Open Database", "slab": {"atoms": 18, "thickness_A": 12.9, "surface_cell": {"a": 4.53, "b": 7.45, "gamma": 90.0}}}, "ground_state": {"method": "r²SCAN", "program": "our DFT code", "energy_above_hull_meV_per_atom": 0, "magnetic_order_without_4f_moments": "none"}, "notes_on_the_results": {"notes": ["Another cut of this face gives 1.26 J/m², as the mean of its two sides."]}, "run_times": {"this_property": ["The learned potential PET-OMat, first guess at the structure, which DFT may not use (9 atoms): 6 s on 4 vCPUs (AMD EPYC).", "The learned potential PET-OMat, screening and relaxations of candidate slabs, 3 runs (at most 112 atoms): from 23 s (1 face) to 3.0 min (11 faces) on 16 vCPUs, summing to 4.2 min.", "Our DFT code, r²SCAN relaxation in a fixed cell, 5 runs (cell with vacuum): from 12 s (18 atoms, 40 k-points, 4 steps) to 1.8 min (36 atoms, 25 k-points, 4 steps) on 16 vCPUs, summing to 4.8 min.", "Our DFT code, r²SCAN single point, 5 runs (cell with vacuum): from 18 s (18 atoms, 96 k-points) to 3.1 min (36 atoms, 49 k-points) on 16 vCPUs, summing to 6.3 min.", "Our DFT code, r²SCAN single point, 3 runs (9 atoms): from 49 s (960 k-points) to 3.1 min (1,127 k-points) on 4 vCPUs (Intel Xeon), summing to 7.0 min.", "Together these used 4.6 vCPU-hours.", "These runs were for 5 cuts of its faces together."]}}